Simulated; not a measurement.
{"formula": "Ti4AuGeC2", "space_group": "P-6m2", "property": "magnetic ground state among collinear orders", "method": {"name": "r²SCAN", "program": "dft", "known_error": "On metals with no moment on V to Ni or in an f shell in our tests, it told rightly whether a magnet has a net moment or is an antiferromagnet in 4 of 7, gave moments to 7 of 18 that have no magnetic order, and made weak magnets' moments several times too large. Its competing phases and elements may have used any of our builds. Put on one zero, their energies agreed within 0.13 meV per atom in nine of ten, but about one magnetic run in fifty ended in another state."}, "notes": ["The values leave out spin–orbit coupling."], "values": {"magnetic_order": "none", "kind_of_order_is_decided_in_this_method": true, "net_moment_μB_per_formula_unit": 0.0}, "structure": {"cell": {"a": 3.074, "c": 13.271}, "sites": [["Ti", "2g", 0, 0, 0.343], ["Ti", "2h", "1/3", "2/3", 0.1686], ["Au", "1a", 0, 0, 0], ["Ge", "1d", "1/3", "2/3", 0.5], ["C", "2i", "2/3", "1/3", 0.2554]], "relaxed_in": "r²SCAN", "starting_structure": "a calculated one from the Open Quantum Materials Database"}, "ground_state": {"method": "r²SCAN", "program": "dft", "energy_above_hull_meV_per_atom": 34}, "notes_on_the_results": {"notes": ["No lower state came from starting with parallel or opposed spins."]}}